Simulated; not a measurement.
{"formula": "InAlS3", "space_group": "Cmc2_1", "property": "orbital make-up of the electronic states", "method": {"name": "r²SCAN+rVV10, with Löwdin's projections of the states", "program": "our DFT code", "known_error": "In our tests on 61 crystals, our DFT code and VASP agreed within 0.05 eV on a centre and 1 point on a share nine times in ten, but another choice of orbitals often changes a share by 10 to 60% of itself, and typically moves a centre by 0.1 eV, or by 0.3 for an early metal's d and 0.7 for a metal's p."}, "notes": ["Our DFT code projects the states on free atoms' orbitals, made orthogonal by Löwdin's method, and our own script averages over energy, so counts and shares are approximate.", "A shell's centre is the mean energy of the middle 80% of its filled states, over all its element's atoms, and its marks are the means around their 10% and 90% points. Its count includes its share of the bonds, so a formally empty shell has one too.", "Energies are from the valence-band top, and states are counted down to −17 eV. A shell may have gaps between its marks, so its centre is a mean and needn't be a level. Weight in a distant band can pull a mark far out, and the centre too.", "The shares of the highest filled and the lowest empty state are means over any states that are degenerate with them. Those within 0.3 eV can differ, since a flatter band nearby can outweigh that state.", "The rest of the states lies in shells that aren't named, such as most elements' outer s, or in no orbital, as between the atoms.", "These states are calculated without spin–orbit coupling, which would split In 5p.", "The remaining notes are on the crystal's structure and ground state.", "The gap in r²SCAN+rVV10 is typically 20 to 30% too narrow, by our tests."], "structure": {"cell": {"a": 3.763, "b": 19.274, "c": 6.139}, "sites": [["In", "4a", 0, 0.1665, 0], ["Al", "4a", 0, 0.3857, 0.0603], ["S", "4a", 0, 0.065, 0.7016], ["S", "4a", 0, 0.2808, 0.2391], ["S", "4a", 0, 0.3949, 0.6996]], "relaxed_in": "r²SCAN+rVV10", "starting_structure": "a calculated one from the Alexandria database"}, "values": {"filled_shells": {"In 5s": {"electrons_per_atom": 0.9, "centre_eV": -5.77, "lower_mark_eV": -12.5, "upper_mark_eV": -3.0}, "In 5p": {"electrons_per_atom": 1.5, "centre_eV": null, "lower_mark_eV": null, "upper_mark_eV": -1.3}, "Al 3p": {"electrons_per_atom": 1.6, "centre_eV": null, "lower_mark_eV": null, "upper_mark_eV": -1.5}, "S 3p": {"electrons_per_atom": 4.7, "centre_eV": -2.01, "lower_mark_eV": -4.8, "upper_mark_eV": -0.4}}, "shares_within_0.3_eV_of_the_valence_band_top_percent": {"S 3p": 96, "In 5p": 1, "Al 3p": 1, "the rest": 3}, "shares_within_0.3_eV_of_the_conduction_band_bottom_percent": {"In 5s": 47, "S 3p": 31, "Al 3p": 6, "In 5p": 3, "the rest": 13}, "shares_of_the_highest_filled_state_percent": {"S 3p": 97, "the rest": 2}, "shares_of_the_lowest_empty_state_percent": {"In 5s": 51, "S 3p": 23, "Al 3p": 2, "In 5p": 1, "the rest": 23}}, "ground_state": {"method": "r²SCAN+rVV10", "program": "our DFT code", "energy_above_hull_meV_per_atom": 3, "magnetic_order": "none"}, "notes_on_the_results": {"notes": ["Part of In 5p lies far down, among the s bands, which pull its lower mark down to −12.6 eV, and can pull its centre too, which comes out at −5.67 eV, so neither is given as a value.", "Part of Al 3p lies far down, among the s bands, which pull its lower mark down to −12.4 eV, and can pull its centre too, which comes out at −5.95 eV, so neither is given as a value."]}, "run_times": {"this_property": ["Our DFT code, r²SCAN+rVV10 single point with density of states (10 atoms, 196 k-points, 2,025-point k-mesh for the density of states): 35 s on 16 vCPUs (AMD EPYC)."]}}